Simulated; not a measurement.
{"subject": "Diffusion of one Co adatom on Cu(100) with Zn in a quarter of its top layer", "series": ["Adatoms on Cu(100) with Zn in a quarter of its top layer, in which the adatom changes", "Co adatoms on Cu(100), with a solute in a quarter of its top layer, in which the solute changes"], "substrate": "The cell has Cu₇₆Zn₄ and one adatom, in 10.07 × 10.07 Å at 90°, and is 22.6 Å high. It was cut from the fcc crystal (a = 3.561 Å in r²SCAN+rVV10), with close-packed rows along x, and its lowest 32 atoms are held. The added element's arrangement is a chosen model, p(2×2), and wasn't compared with others, such as mixed, clustered or misfitted ones. The clean slab was relaxed in each semilocal method, also from one random shake, which found nothing lower by over 0.02 eV. No other reconstruction was tried, whatever the real face does.", "method": {"r²SCAN+rVV10": "Plane-wave PAW in the DFT code, with a cutoff of 510 eV (the middle of a smooth one), 3 × 3 k-points centred on Γ, Gaussian smearing of 0.15 eV extrapolated to zero, and a dipole correction. Spin is collinear, with a free moment. Each site and saddle is converged to 0.03 eV/Å on DFT's own forces, and each saddle's DFT curvature along its path is negative or nearly zero, unless a doubt says otherwise. Forces had an SCF tolerance of 1e-6 eV an atom, which is looser than the default. Each energy had the default, and the program's search for lower electronic states.", "PBEsol": "Converged in the same way at its own lattice constant (+0.1%), with a cutoff of 420 eV. Its points began at r²SCAN+rVV10's, and it had no search of its own for other sites or paths.", "RPBE": "Converged in the same way at its own lattice constant (+3.2%), with a cutoff of 420 eV. Its points began at r²SCAN+rVV10's, and it had no search of its own for other sites or paths.", "search": "The learned potential PET-OMat-S v1.0.0, corrected to this case's 27 r²SCAN+rVV10 points, proposed the structures. From 9 unlike places it found 1 site and traced 2 paths between sites, and 4 exchanges with one surface atom, of which DFT followed the lowest if it came within about 0.6 eV of the hops. Every energy here is DFT's, but which sites a saddle joins, and the stability of each point in other directions, rest on that corrected potential.", "left_out": "The energies have no zero-point or thermal part, and no spin–orbit coupling. The cell is neutral, and the surface has no defects but those named."}, "known_errors": ["No measurement on a strained, capped, alloyed or partly covered metal was compared. Against 87 measured barriers on flat faces, mostly of metals, r²SCAN+rVV10's median error is 26% (0.08 eV), more often too high than too low, which misses our mark of 20%. Between cases that share an adatom or a substrate and differ by over 0.1 eV, it has the right order in 169 of 186 pairs, with a mean error of 47% of the mean difference. The measurements have errors too, and those of different laboratories sometimes differ severalfold. On the 67 that all three have, the median errors are 25% in r²SCAN+rVV10, 26% in PBEsol and 19% in RPBE.", "Against 26 measured adsorption energies of metal atoms, nearly all on metals, r²SCAN+rVV10's median error is 26% (0.53 eV; always guessing the measured median gives 15%), and it binds too strongly in 21. That misses our mark of 10%.", "A harder search from other starts, begun on another potential, was made for 24 random cases of this sort. It changed none of 31 barriers by over 0.03 eV, and 2 more had a value in only one of the searches. Rearranged structures are only met by chance, and it met one over 0.1 eV below the usual search's lowest in 1 of those cases. In one its lowest site was 1.6 eV (20%) higher.", "In 15 random cases on flat metals, two more layers with a finer k-mesh and more vacuum changed barriers by a mean of 0.01 eV (2% of their mean size) and at most 0.03 eV, and adsorption energies by a mean of 0.04 eV (1% or less of their mean size) and at most 0.14 eV. In 1 case the larger cell gave no barrier. In one more the two cells' lowest sites were unlike structures, 2.8 eV apart.", "In 11 random cases on flat metals, a wider cell changed barriers by a mean of 0.01 eV (3% of their mean size) and at most 0.07 eV, and adsorption energies by a mean of 0.04 eV (1% of their mean size) and at most 0.11 eV. In one more the two cells' lowest sites were unlike structures, 1.1 eV apart."], "meanings": "An adsorption energy is from the clean slab and the free atom, and is negative where the atom binds. A barrier for hopping is the highest saddle on the lowest route that was found from the adatom's lowest site to a copy of it, less that site's energy. A structure counts as rearranged, and not as a site, if an atom of the slab has left its place, or if the adatom lies over 2 Å below where it would touch the slab from above (by covalent radii). In an exchange the adatom takes a surface atom's place, and that atom becomes the adatom. Its barrier also counts from the lowest site.", "energies_eV": {"barrier for hopping, in the easiest direction": {"r²SCAN+rVV10": 0.662, "PBEsol": 0.823, "RPBE": 0.61}, "barrier for exchange with a surface atom": {"r²SCAN+rVV10": 0.789, "PBEsol": 0.691, "RPBE": 0.606}, "adsorption energy": {"r²SCAN+rVV10": -3.38, "PBEsol": -3.691, "RPBE": -2.613}}, "agreement_between_methods": ["The barrier for hopping spans 0.213 eV among these 3 methods, or 31% of their mean size.", "The adsorption energy spans 1.078 eV among these 3 methods, or 33% of their mean size.", "Of the easiest hop and exchange, the easiest hop is lower in r²SCAN+rVV10, while exchange is lower in PBEsol, while the two lie within 0.02 eV in RPBE.", "They agree on the sign of each energy that more than one of them gives."], "rates_per_second": {"about": "At 25, 100, 250 and 400 °C, for crossing one copy of that saddle from the site that its barrier counts from, by transition-state theory with no tunnelling or recrossing. Every method takes r²SCAN+rVV10's prefactors, which treat the adatom alone, on a held slab, as a quantum harmonic oscillator. The prefactors haven't been checked against measurements, and an error of 0.1 eV in a barrier changes a rate 49-fold at 25 °C and 5.6-fold at 400 °C.", "hopping, in the easiest direction": {"prefactor": "3.8e12, 3.8e12, 3.8e12, 3.8e12 (from vibrations of 3.8, 4.0 and 5.3 THz at the site, and 3.7 and 5.8 THz across the saddle)", "r²SCAN+rVV10": "2.5e1, 4.3e3, 1.6e6, 4.2e7", "PBEsol": "4.7e-2, 2.9e1, 4.4e4, 2.6e6", "RPBE": "1.9e2, 2.2e4, 5.0e6, 1.0e8", "fastest_over_slowest": "4.0e3, 7.5e2, 1.1e2, 39"}, "exchange with a surface atom": {"prefactor": "3.8e12, 3.8e12, 3.8e12, 3.8e12 (assumed to be that for hopping in the easiest direction, so these rates may be tenfold off or more)", "r²SCAN+rVV10": "1.8e-1, 8.4e1, 9.5e4, 4.7e6", "PBEsol": "7.9e0, 1.8e3, 8.3e5, 2.5e7", "RPBE": "2.2e2, 2.5e4, 5.5e6, 1.1e8", "fastest_over_slowest": "1.2e3, 3.0e2, 58, 23"}}, "routes_in_r²SCAN+rVV10": {"barrier for hopping, in the easiest direction": "Routes of this height span the whole plane. On the corrected potential one of them has 2 moves, of 2.6 and 2.4 Å, and advances by (5.0, 0.0) Å.", "barrier for exchange with a surface atom": "On the corrected potential the Zn atom that is pushed out ends 3.7 Å from where the adatom was."}, "sites_and_saddles_in_r²SCAN+rVV10": {"lowest site": {"place": "a fourfold hollow", "nearest_neighbours_A": "1 Cu at 2.39, 2 Cu at 2.41, 1 Zn at 2.45", "height_over_the_clean_slab's_outermost_atom_A": 1.56, "most_displaced_atom_of_the_slab": "Zn, by 0.07 Å", "adatom's_Bader_charge_e": 0.1, "adatom's_Hirshfeld_moment_muB": 2.12, "cell's_moment_muB": 2.15, "change_in_the_work_function_eV": -0.21, "atoms_around_the_adatom_A": "Co 0.00 0.00 0.00; Cu 1.23 1.23 -1.64; Cu 1.21 -1.32 -1.62; Cu -1.33 1.21 -1.61; Zn -1.36 -1.36 -1.52; Cu -0.06 -0.06 -3.41; Cu 2.45 -0.06 -3.40; Cu -0.06 2.45 -3.40"}, "saddle of the hop": {"energy_over_the_lowest_site_eV": 0.662, "place": "a bridge", "nearest_neighbours_A": "1 Cu at 2.29, 1 Zn at 2.37", "height_over_the_clean_slab's_outermost_atom_A": 1.81, "most_displaced_atom_of_the_slab": "Cu, by 0.09 Å", "adatom's_Bader_charge_e": 0.11, "adatom's_Hirshfeld_moment_muB": 2.17, "cell's_moment_muB": 2.19, "change_in_the_work_function_eV": -0.32, "adatom's_rough_share_of_the_motion_along_the_path": 0.94, "atoms_around_the_adatom_A": "Co 0.00 0.00 0.00; Cu 1.16 0.00 -1.98; Zn -1.48 0.00 -1.85; Cu 1.10 2.48 -1.85; Cu 1.10 -2.48 -1.85; Cu -1.39 2.50 -1.86; Cu -1.40 -2.50 -1.86; Cu -0.16 1.27 -3.67; Cu -0.16 -1.27 -3.67; Zn 3.62 0.00 -1.81"}, "saddle of the exchange": {"energy_over_the_lowest_site_eV": 0.789, "nearest_neighbours_A": "2 Cu at 2.33, 1 Zn at 2.40, 1 Cu at 2.55", "height_over_the_clean_slab's_outermost_atom_A": 1.05, "most_displaced_atom_of_the_slab": "Zn, by 1.66 Å, with its neighbours 2 Cu at 2.34, 1 Co at 2.40, 1 Cu at 2.53 Å", "adatom's_Bader_charge_e": 0.14, "adatom's_Hirshfeld_moment_muB": 2.08, "cell's_moment_muB": 2.17, "change_in_the_work_function_eV": -0.04, "adatom's_rough_share_of_the_motion_along_the_path": 0.53, "atoms_around_the_adatom_A": "Co 0.00 0.00 0.00; Cu 0.93 -1.78 -1.17; Cu -1.78 0.93 -1.17; Zn 1.70 1.70 0.07; Cu -1.63 -1.63 -1.09; Cu -0.37 -0.37 -2.80; Cu 2.11 -0.45 -2.87; Cu -0.45 2.11 -2.87; Cu 3.44 0.72 -1.15; Cu 0.72 3.44 -1.15; Cu 3.40 -1.74 -1.15; Cu -1.74 3.40 -1.15; Cu 2.04 2.04 -2.83; Cu -0.42 -2.92 -2.89; Cu -2.92 -0.42 -2.89"}, "end of the exchange": {"nearest_neighbours_A": "2 Cu at 2.49, 1 Cu at 2.50, 1 Zn at 2.50, 2 Cu at 2.52, 2 Cu at 2.55, 1 Cu at 2.56", "height_over_the_clean_slab's_outermost_atom_A": -0.04, "most_displaced_atom_of_the_slab": "Zn, by 2.44 Å, with its neighbours 1 Cu at 2.43, 2 Cu at 2.45, 1 Co at 2.50 Å", "place": "in the place of the atom that it pushed out", "adatom's_Bader_charge_e": 0.15, "adatom's_Hirshfeld_moment_muB": 1.92, "cell's_moment_muB": 1.94, "change_in_the_work_function_eV": -0.13, "atoms_around_the_adatom_A": "Co 0.00 0.00 0.00; Cu -2.49 0.03 -0.05; Cu 0.03 -2.49 -0.05; Cu -1.23 -1.23 -1.79; Zn 1.33 1.33 1.65; Cu -1.22 1.28 -1.79; Cu 1.28 -1.22 -1.79; Cu 0.01 2.55 -0.01; Cu 2.55 0.01 -0.01; Cu 1.29 1.29 -1.81; Cu -2.48 -2.48 -0.05; Cu -2.48 2.54 -0.05; Cu 2.54 -2.49 -0.05; Cu 0.03 0.03 -3.58; Cu 2.57 2.57 -0.03"}}, "clean_surface": {"work_function_eV": {"r²SCAN+rVV10": 4.55, "PBEsol": 4.55, "RPBE": 4.21}, "top_layer's_d_band_centre_from_the_Fermi_level_eV": {"r²SCAN+rVV10": {"Cu": -2.63, "Zn": -7.28}}}, "free_atom": {"moment_muB": {"r²SCAN+rVV10": 3.0, "PBEsol": 3.0, "RPBE": 3.0}}, "run_times": ["r²SCAN+rVV10 relaxation of a bulk metal in the DFT code (1 atoms): 8 s on 8 vCPUs (AMD EPYC).", "r²SCAN+rVV10 relaxation of a clean slab (80 atoms): 472 s on 16 vCPUs (AMD EPYC).", "search for sites and paths on the learned potential PET-OMat-S v1.0.0 (81 atoms): 150 s on 8 vCPUs (Intel Xeon).", "r²SCAN+rVV10 single points that steer the search in the DFT code, 8 runs (81 atoms): 24 to 42 s each on one H100.", "search for sites and paths on the learned potential PET-OMat-S v1.0.0, corrected to the DFT points so far, 2 runs (81 atoms): 173 to 543 s each on 8 vCPUs (AMD EPYC, Intel Xeon).", "r²SCAN+rVV10 points that settle a minimum, and its search for lower states, in the DFT code, 2 runs (81 atoms): 45 to 56 s each on one H100.", "r²SCAN+rVV10 points that settle a saddle, and its search for lower states, in the DFT code, 3 runs (81 atoms): 54 to 64 s each on one H100.", "r²SCAN+rVV10 single point of a clean slab, with the search for lower states, in the DFT code (80 atoms): 40 s on one H100.", "r²SCAN+rVV10 states of a free atom in the DFT code (1 atoms): 152 s on 8 vCPUs (AMD EPYC).", "r²SCAN+rVV10 single points for the adatom's vibrations in the DFT code, 2 runs (81 atoms): 48 to 54 s each on one H100.", "PBEsol relaxation of a bulk metal in the DFT code (1 atoms): 7 s on 8 vCPUs (AMD EPYC).", "PBEsol relaxation of a clean slab, 2 runs (80 atoms): 28 to 377 s each on 16 vCPUs (AMD EPYC).", "PBEsol single point of a clean slab, with the search for lower states, in the DFT code (80 atoms): 238 s on 16 vCPUs (AMD EPYC).", "PBEsol states of a free atom in the DFT code (1 atoms): 26 s on 8 vCPUs (AMD EPYC).", "PBEsol points that settle a minimum, and its search for lower states, in the DFT code (81 atoms): 34 s on one H100.", "PBEsol points that settle a saddle, and its search for lower states, in the DFT code, 3 runs (81 atoms): 37 to 54 s each on one H100.", "RPBE relaxation of a bulk metal in the DFT code (1 atoms): 6 s on 8 vCPUs (AMD EPYC).", "RPBE relaxation of a clean slab, 2 runs (80 atoms): 40 to 472 s each on 16 vCPUs (AMD EPYC).", "RPBE single point of a clean slab, with the search for lower states, in the DFT code (80 atoms): 415 s on 16 vCPUs (AMD EPYC).", "RPBE states of a free atom in the DFT code (1 atoms): 30 s on 8 vCPUs (AMD EPYC).", "RPBE points that settle a minimum, and its search for lower states, in the DFT code (81 atoms): 33 s on one H100.", "RPBE points that settle a saddle, and its search for lower states, in the DFT code, 3 runs (81 atoms): 38 to 53 s each on one H100."]}